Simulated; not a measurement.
{"formula": "Hf5FeRu4", "space_group": "P4/mmm", "property": "altermagnetism and spin splitting", "method": {"name": "r²SCAN", "program": "dft", "known_error": "Its classing of a given order agreed with a second analysis for all 137 antiferromagnets in our tests, so it is as sure as the calculated order and structure."}, "notes": ["The values leave out spin–orbit coupling.", "The remaining notes are on the crystal's structure and ground state.", "r²SCAN puts the magnetic metals Cr, Fe and Co too low in energy beside many of their compounds, so one that has been made can seem unstable, most of all where that element is among its competing phases.", "r²SCAN can give a metal moments that are too large, or that the real one lacks, and can choose the wrong order."], "values": {"is_altermagnet": false, "largest_spin_moment_within_a_sphere_μB": 1.17}, "structure": {"cell": {"a": 3.216, "c": 16.038}, "sites": [["Hf", "1a", 0, 0, 0], ["Hf", "2g", 0, 0, 0.2024], ["Hf", "2g", 0, 0, 0.4044], ["Fe", "1d", 0.5, 0.5, 0.5], ["Ru", "2h", 0.5, 0.5, 0.1008], ["Ru", "2h", 0.5, 0.5, 0.3022]], "relaxed_in": "r²SCAN", "starting_structure": "a calculated one from the Alexandria database"}, "ground_state": {"method": "r²SCAN", "program": "dft", "energy_above_hull_meV_per_atom": 13, "magnetic_order": "antiferromagnetic"}, "notes_on_the_results": {"notes": ["In the calculated order, spins are parallel out to 14.38 Å, and opposed in all of the Fe–Fe pairs at 16.04 Å and in none at 16.08 Å. The real crystal's pattern can be another.", "It isn't an altermagnet, since a translation takes one spin's atoms to the other's, which makes the two spins' bands the same at every k-point. None of the orders that were searched is one."]}}